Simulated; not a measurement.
{"formula": "TlAlF4", "space_group": "P4/mmm", "property": "spin–orbit splittings at the band edges", "method": {"name": "r²SCAN with spin–orbit coupling", "program": "dft", "known_error": "In our tests on 11 semiconductors with no atom heavier than tellurium, r²SCAN's split-off energies were typically 5% under the measured ones (in Carrier and Wei, arXiv:cond-mat/0403409), while its gaps are usually too narrow, and its spin splittings have had only one test against measurement (Sakano et al., arXiv:1205.3005)."}, "notes": ["The bands, and so the gap, were made self-consistent with spin–orbit coupling, with no atom moved.", "The crystal has an inversion, which with time reversal keeps every level twofold, so no band's spins are split.", "The remaining notes are on the crystal's structure and ground state.", "A real form can lie above another if it is made at high pressure or temperature. DFT can also misrank two forms, as r²SCAN puts rutile above anatase, and hcp Co above bcc.", "Without spin–orbit coupling, the gap in r²SCAN of a halide of Tl or Pb is typically about 10% too narrow.", "With spin–orbit coupling a gap in r²SCAN is usually too narrow, so it needn't be nearer the real one than the gap without."], "structure": {"cell": {"a": 3.645, "c": 6.317}, "sites": [["Tl", "1a", 0, 0, 0], ["Al", "1d", 0.5, 0.5, 0.5], ["F", "2e", 0, 0.5, 0.5], ["F", "2h", 0.5, 0.5, 0.2195]], "relaxed_in": "r²SCAN", "starting_structure": "a calculated one from the Materials Project"}, "values": {"r²SCAN_gap_without_the_coupling_eV": 4.75, "r²SCAN_gap_with_the_coupling_eV": 4.49, "valence_top_at": "R", "conduction_bottom_at": "X", "valence_spin_splitting_meV": 0, "valence_spin_splitting_coefficient_α_eV_Å": 0, "conduction_spin_splitting_meV": 0, "conduction_spin_splitting_coefficient_α_eV_Å": 0}, "ground_state": {"method": "r²SCAN", "program": "dft", "energy_above_hull_meV_per_atom": 7, "magnetic_order": "none"}, "notes_on_the_results": {"notes": ["Without the coupling, neither edge is a threefold level that lies clear of the other bands, so no split-off energy is given.", "The remaining notes are on the crystal's structure and ground state.", "The crystal lies 7 meV per atom above another structure of this formula, one from the Materials Project in space group C2/c."]}, "run_times": {"this_property": ["r²SCAN+SOC single point with band energies (6 atoms, 100 k-points, with a search for the band edges over many further k-points): 6 s on 16 vCPUs (AMD EPYC)."]}}